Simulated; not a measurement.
{"material": "amorphous Al₂SiO₅", "defect": "F in place of O", "method": "These results are calculated by density functional theory, in the hybrid HSE06 unless a key names another functional. The film is modelled by 6 periodic cells, with no surface, which were chosen from 8 for a low energy, a wide gap and few dangling bonds. First the learned potential PET-MAD-S 1.6 quenched them from the melt at about 70 K/ps, with springs to keep hot anions from pairing. r²SCAN then aged each by keeping whichever of over 100 local disturbances lowered it, and r²SCAN+rVV10 relaxed it to zero stress. Plain r²SCAN then relaxed its atoms once more. Each site is a random O atom of a cell. The film only relaxes about the defect, and isn't melted or annealed with it, so an impurity that was there during growth may be bonded otherwise. Our plane-wave PAW DFT code relaxed each charge at fixed volume and spin, first in r²SCAN (500 eV) from distorted starts and from the neighbouring charges' structures, and then in HSE06 (450 eV) from the best of those, at the k-point (¼, ¼, ¼), with Γ too for the band edges. Spin–orbit coupling and zero-point motion are left out. Charged cells have Kumagai and Oba's correction, and vertical levels that of Gake et al., both in our own code, with the film's dielectric constants from perturbation theory in r²SCAN, at Γ in one to three of its cells.", "known_error": "In our tests, mostly on vacancies, H and main-group guests in oxides and nitrides, a site's thermodynamic level in HSE06 moved by 0.05 eV in VASP at the same structures (root mean square), by 0.2 in a cell four times as large, and by 0.2 with 60% more starts, which moved a mean of six sites by 0.1. Most hardly moved, and a few by 1 eV or more. Those starts moved HSE06's vertical levels by 0.4 eV, and formation energies in both HSE06 and r²SCAN by 0.2, apart from two sites in Si₃N₄. Where we compared them, HSE06's gaps of such cells lay from about 1.5 eV under measured ones (SiO₂ and AlN) to about 1 over (Nb₂O₅), so whether a level near an edge is in a real film's gap isn't settled.", "check_against_measurements": "In HSE06, eleven vertical levels in amorphous oxides were 0.9 eV from measured absorption, photoemission and detrapping energies (root mean square), which misses our bar of 0.6, though an absorption also has the attraction that these leave out. The error in a change was 1.2 eV, against 2.1 for predicting none. HSE06's thermodynamic levels in two silicate glasses failed against redox potentials in melts: under 80% of pairs were in order, and changes were worse than predicting none. A melt compensates each charge and these cells don't, and the errors follow the defect's charge, by about 1 eV for each unit.", "warnings": ["Some of these results are doubtful; see the notes after them."], "definitions": "A level is the Fermi level at which two relaxed charges are equal in energy, whatever barrier lies between them. A vertical level keeps the atoms of its first charge, and has no attraction between electron and hole. Each method's edges are its own highest filled and lowest empty levels of the same cell with nothing added. They can be tail states, and they and the film's own traps can lie on the miscoordinated atoms that a fast quench leaves. U is the level at which a charge gains an electron less that at which it loses one. It is given only at sites where every carrier is on or beside the defect, so its mean needn't be the difference of the mean levels. A carrier counts as spread if under about half of it lies in a sphere of 15 atoms' volume. So small a cell can't hold a shallow, hydrogen-like state. A state with no unpaired electron is spin-restricted. Each method has its own state of each charge, which is the lowest that it found, except that one with a spread carrier has to be 0.7 eV lower to count, and one with a carrier trapped elsewhere 0.5 eV. Charges that weren't tried can be lower, as the film itself can trap further carriers. A bond is any contact within 0.45 Å of the covalent radii's sum that no third atom bridges at over 80°. Formation energies have the Fermi level at the method's own valence edge, and exchange atoms with F₂ molecules and O₂ molecules. They leave out what the glass itself gained, where undoing the defect shows a gain. An atom's spin or share is that in its Voronoi cell.", "charges_tried": ["+1", "0", "−1"], "site": "1 of 6", "place_angstrom": [2.94, 7.51, 8.95], "bonds_of_the_O_that_was_there_in_r2scan": "Si at 1.66, Al at 1.83, Al at 1.98 Å", "the_host_cells_atoms_by_number_of_bonds_in_r2scan": {"Al": {"4": 12, "5": 13, "6": 3}, "O": {"2": 24, "3": 45, "4": 1}, "Si": {"4": 14}}, "structure_before_relaxing_made_from_the_r2scan_host": {"lattice_angstrom": [[10.888, -0.079, 0.118], [-0.082, 11.377, -0.015], [0.118, -0.008, 10.495]], "positions_angstrom": {"Al1": [5.5, 3.49, 6.56], "Al2": [3.25, 6.73, 4.83], "Al3": [6.66, 0.63, 7.4], "Al4": [4.6, 1.28, 4.13], "Al5": [5.58, 9.27, 8.54], "Al6": [2.95, 8.2, 7.09], "Al7": [7.07, 10.8, 4.66], "Al8": [3.41, 3.93, 8.96], "Al9": [7.32, 7.3, 9.79], "Al10": [5.55, 6.61, 2.05], "Al11": [2.22, 10.09, 4.27], "Al12": [3.29, 8.35, 0.02], "Al13": [9.61, 1.82, 4.29], "Al14": [3.8, 2.05, 1.01], "Al15": [4.62, 9.95, 5.51], "Al16": [9.02, 7.96, 2.28], "Al17": [9.33, 3.24, 0.22], "Al18": [4.74, 3.98, 3.48], "Al19": [0.73, 3.46, 8.5], "Al20": [0.29, 7.69, 0.63], "Al21": [0.45, 5.85, 3.08], "Al22": [9.62, 0.6, 8.81], "Al23": [5.57, 4.76, 10.39], "Al24": [9.42, -0.14, 6.18], "Al25": [1.47, 1.46, 10.24], "Al26": [2.8, 3.67, 5.83], "Al27": [2.96, 6.21, 1.85], "Al28": [4.69, -0.07, 9.98], "O29": [5.91, 11.35, 5.91], "O30": [1.87, 6.25, 0.49], "O31": [9.1, 10.78, 9.96], "O32": [1.72, 8.86, 0.59], "O33": [4.51, 9.3, 7.14], "O34": [0.99, 4.33, 2.47], "O35": [4.35, 5.15, 2.04], "O36": [3.22, 8.73, 5.03], "O37": [10.42, 9.11, 1.55], "O38": [6.43, 4.31, 2.99], "O39": [10.54, 5.6, 7.31], "O40": [1.7, 6.98, 6.1], "O41": [3.65, 11.17, 4.59], "O42": [5.31, 0.79, 0.88], "O43": [8.51, 4.02, 7.63], "O44": [0.67, 11.32, 0.34], "O45": [1.83, 0.62, 6.98], "O46": [5.75, 11.18, 8.64], "O47": [1.2, 3.31, 6.74], "O48": [8.55, 3.14, 4.03], "O49": [3.86, 3.46, 7.25], "O50": [7.46, 1.96, 1.91], "O51": [10.23, 4.3, 9.44], "O52": [8.65, 0.37, 4.58], "O53": [5.95, 7.41, 8.39], "O54": [0.13, 1.73, 8.78], "O55": [10.65, 5.82, 4.75], "O56": [7.1, 9.13, 9.48], "O57": [8.29, 8.26, 0.65], "O58": [6.04, 5.1, 6.8], "O59": [0.31, 7.16, 9.46], "O60": [4.07, 7.54, 1.37], "O61": [4.59, 5.35, 8.96], "O62": [3.29, 0.87, 10.16], "O63": [10.76, 2.5, 0.82], "O64": [1.71, 10.34, 2.67], "O65": [2.11, 6.65, 3.3], "O66": [5.18, 2.76, 5.01], "O67": [10.33, 6.69, 2.04], "O68": [6.23, 6.29, 0.43], "O69": [0.82, 10.29, 5.3], "O70": [8.49, 6.39, 8.93], "O71": [5.0, 6.9, 3.96], "O72": [6.0, 9.29, 4.45], "O73": [4.32, 2.37, 2.73], "O74": [2.09, 2.12, 1.46], "O75": [10.37, 10.71, 7.55], "O76": [4.47, 9.56, 9.96], "O77": [8.22, 9.8, 5.94], "O78": [1.95, 5.09, 8.53], "O79": [2.09, 2.92, 9.43], "O80": [8.64, 4.15, 1.52], "O81": [7.24, 10.61, 1.37], "O82": [10.53, 1.4, 5.81], "O83": [4.4, 3.42, 10.45], "O84": [9.08, 8.65, 3.85], "O85": [10.01, 7.87, 6.25], "O86": [4.07, 6.78, 6.61], "O87": [3.51, 4.82, 4.71], "O88": [7.44, 7.35, 5.41], "O89": [6.46, 2.4, 7.64], "O90": [2.37, 2.19, 4.96], "O91": [6.1, 0.36, 3.41], "O92": [8.39, 0.65, 7.43], "O93": [6.95, 4.0, 9.73], "O94": [1.82, 9.41, 7.62], "O95": [7.05, 7.41, 2.75], "O96": [10.97, 1.81, 3.29], "O97": [8.54, 2.11, 9.55], "Si98": [5.19, 6.17, 7.63], "Si99": [6.59, 0.62, 1.87], "Si100": [9.37, 5.23, 8.34], "Si101": [0.11, 6.65, 5.99], "Si102": [1.21, 1.78, 6.04], "Si103": [7.61, 3.11, 8.62], "Si104": [8.76, 8.36, 5.39], "Si105": [0.76, 2.8, 2.06], "Si106": [6.39, 7.7, 4.22], "Si107": [1.0, 10.53, 6.9], "Si108": [7.76, 3.45, 2.67], "Si109": [1.74, 6.44, 9.34], "Si110": [7.97, 9.81, 0.13], "Si111": [0.88, 10.13, 1.33], "F112": [2.94, 7.51, 8.95]}}, "gap_in_hse06_ev": 5.77, "gap_in_r2scan_ev": 4.63, "levels": [{"charges": "+1/0", "above_valence_edge_in_hse06_ev": 4.44, "below_conduction_edge_in_hse06_ev": 1.33, "above_valence_edge_in_r2scan_ev": 3.51, "notes_on_hse06": ["Here a carrier lies mainly on the film's atoms beyond the defect's first neighbours at charge 0, in a trap that the film has anyway or that the defect made."]}, {"charges": "0/−1", "above_valence_edge_in_hse06_ev": 5.02, "below_conduction_edge_in_hse06_ev": 0.75, "above_valence_edge_in_r2scan_ev": 4.21, "notes_on_hse06": ["Here a carrier lies mainly on the film's atoms beyond the defect's first neighbours at charge 0 and −1, in a trap that the film has anyway or that the defect made."]}], "states_in_hse06": [{"charge": "+1", "unpaired_electrons": 0, "lowest_of_the_charges_tried_at_fermi_levels": "below 4.44 eV", "formation_energy_in_hse06_ev": -2.29, "formation_energy_in_r2scan_ev": -1.42, "correction_included_in_hse06_ev": 0.25, "bonds_of_the_added_F": "Si at 1.74, Al at 1.86 Å", "other_minima": [{"uncorrected_energy_over_this_in_hse06_ev": 0.34, "unpaired_electrons": 0}], "unpaired_electrons_tried_in_either_method": [0], "starts": {"HSE06": 2, "r²SCAN": 9}, "largest_force_ev_per_angstrom": 0.02, "relaxed_positions_of_atoms_that_moved_over_0.15_angstrom": {"Al6": [2.92, 8.3, 6.75], "Al12": [3.23, 8.46, 0.25], "Al16": [8.87, 7.94, 2.36], "Al20": [-0.02, 7.91, 0.6], "O30": [1.94, 5.93, 0.53], "O32": [1.59, 8.81, 0.66], "O34": [0.85, 4.3, 2.54], "O37": [10.32, 9.3, 1.62], "O56": [7.0, 9.1, 9.59], "Si109": [1.63, 6.27, 9.53], "F112": [2.88, 7.46, 9.25]}}, {"charge": "0", "unpaired_electrons": 1, "carriers": "some trapped elsewhere in the film", "lowest_of_the_charges_tried_at_fermi_levels": "above 4.44 eV and below 5.02 eV", "formation_energy_in_hse06_ev": 2.15, "formation_energy_in_r2scan_ev": 2.09, "bonds_of_the_added_F": "Si at 1.64, Al at 2.05 Å", "atoms_with_most_spin": [{"atom": "Al12", "spin": 0.6, "from_the_added_atom_angstrom": 3.4, "bonds": "O at 1.74, O at 1.76, O at 1.81 Å"}], "other_minima": [{"uncorrected_energy_over_this_in_hse06_ev": 0.7, "unpaired_electrons": 1, "carriers": "on or beside the defect"}], "unpaired_electrons_tried_in_either_method": [1], "starts": {"HSE06": 4, "r²SCAN": 16}, "largest_force_ev_per_angstrom": 0.01, "relaxed_positions_of_atoms_that_moved_over_0.15_angstrom": {"Al6": [2.94, 8.26, 6.88], "Al10": [5.69, 6.39, 2.16], "Al12": [3.67, 9.09, 1.09], "Al20": [0.47, 7.71, 0.72], "O32": [1.89, 8.89, 0.84], "O60": [4.28, 7.55, 1.61], "O64": [1.56, 10.51, 2.76], "O71": [5.08, 6.81, 4.07], "F112": [2.87, 7.45, 8.77]}}, {"charge": "−1", "unpaired_electrons": 0, "carriers": "some trapped elsewhere in the film", "lowest_of_the_charges_tried_at_fermi_levels": "above 5.02 eV", "formation_energy_in_hse06_ev": 7.17, "formation_energy_in_r2scan_ev": 6.3, "correction_included_in_hse06_ev": 0.43, "bonds_of_the_added_F": "Si at 1.63, Al at 2.06 Å", "trapped_pairs": [{"what": "a pair of electrons", "mainly_on": [{"atom": "Al12", "share": 0.46, "from_the_added_atom_angstrom": 3.7, "bonds": "O at 1.79, O at 1.88, O at 1.89 Å"}, {"atom": "Al11", "share": 0.13, "from_the_added_atom_angstrom": 5.5, "bonds": "O at 1.76, O at 1.81, O at 1.84, O at 2.04 Å"}]}], "other_minima": [{"uncorrected_energy_over_this_in_hse06_ev": 0.14, "unpaired_electrons": 0}], "unpaired_electrons_tried_in_either_method": [0, 2], "starts": {"HSE06": 2, "r²SCAN": 20}, "largest_force_ev_per_angstrom": 0.034, "relaxed_positions_of_atoms_that_moved_over_0.15_angstrom": {"Al5": [5.4, 9.21, 8.7], "Al6": [2.94, 8.25, 6.87], "Al10": [5.67, 6.48, 2.13], "Al11": [2.34, 10.15, 3.99], "Al12": [3.62, 9.22, 1.42], "Al20": [0.46, 7.77, 0.7], "Al27": [3.08, 6.32, 1.82], "O32": [1.83, 8.95, 0.9], "O44": [0.64, 11.29, 0.18], "O60": [4.28, 7.57, 1.61], "O64": [1.22, 10.71, 2.76], "O69": [1.04, 10.26, 5.23], "O71": [5.11, 6.79, 4.06], "O76": [4.42, 9.56, 10.2], "F112": [2.87, 7.45, 8.77]}}], "notes_on_the_results": {"warnings": ["HSE06 often shares a hole between two O in silica, as at five of our six sites of Al there, where spin resonance finds it on one."]}}